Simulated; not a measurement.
{"formula": "LuPSe4", "space_group": "P-1", "property": "refractive index and optical absorption", "method": {"name": "r²SCAN+rVV10 by independent particles, moved to HSE06's gap, without excitons, local fields, phonons or spin–orbit coupling", "program": "dft", "known_error": "In our tests on 54 crystals with direct gaps over 1.2 eV, it missed the refractive index measured below the gap by 3% on average, while Abbe numbers were about a quarter too high, and absorption near the edge was often only half the measured."}, "notes": ["Local fields would lower the index and the absorption most for light polarised perpendicular to its layers. In our tests on four layered semiconductors, that index less the one within the layers was 0.2 to 0.6 too high, so a large birefringence may be half the real one, and a small one many times too small or of the wrong sign.", "The onsets share the error of HSE06's gap. In our tests on 150 semiconductors to which it gave 1 to 4 eV, HSE06 missed the measured gap by 0.3 eV on average, and was up to about 1 eV too narrow in ionic ones.", "Coordinates of k are in the reciprocal axes of the conventional cell.", "The remaining notes are on the crystal's structure and ground state.", "The gap in r²SCAN+rVV10 is typically 20 to 30% too narrow, by our tests."], "caution": "Some of these results are doubtful; see the notes after them.", "structure": {"cell": {"a": 6.616, "b": 6.841, "c": 7.054, "alpha": 85.11, "beta": 88.11, "gamma": 82.18}, "sites": [["Lu", "2i", 0.2062, 0.2003, 0.0643], ["P", "2i", 0.3079, 0.7656, 0.8016], ["Se", "2i", 0.0806, 0.0333, 0.7375], ["Se", "2i", 0.1127, 0.5314, 0.7671], ["Se", "2i", 0.395, 0.7741, 0.1028], ["Se", "2i", 0.422, 0.2584, 0.3814]], "relaxed_in": "r²SCAN+rVV10", "starting_structure": "a calculated one from the Alexandria database"}, "values": {"refractive_index_at_long_wavelengths": 2.56, "electronic_permittivity": 6.55, "refractive_index_at_589_nm": 2.79, "refractive_index_at_589_nm_by_polarisation": {"at 24° from c": 2.63, "at 19° from b": 2.78, "nearly perpendicular to the bc plane": 2.94}, "birefringence_at_long_wavelengths": 0.236, "birefringence_at_589_nm": 0.31, "abbe_number": null, "onset_of_direct_absorption_at_1_per_μm_eV": 2.38, "onset_above_band_gap_eV": 0.45, "onset_of_direct_absorption_at_10_per_μm_eV": 3.19, "direct_absorption_at_589_nm_per_μm": 0.64, "efficiency_of_an_ideal_solar_cell_0.5_μm_thick_by_direct_absorption_percent": 15.0}, "ground_state": {"method": "r²SCAN+rVV10", "program": "dft", "energy_above_hull_meV_per_atom": 0, "magnetic_order": "none"}, "notes_on_the_results": {"notes": ["Every transition is moved up by 0.54 eV, which makes the least direct gap 2.03 eV, as in HSE06. The band gap in HSE06 is 1.93 eV, and without phonons nothing is absorbed between the two.", "The transition across r²SCAN+rVV10's least direct gap, at a point near k = (0.08, 0.01, 0.34), is weak: its Kane energy 2|p|²/m is 0.11 eV, as a mean over polarisations. The first transition at that point whose mean Kane energy is 1 eV or more lies 2.15 eV higher.", "Direct absorption that is under 1 per μm, but can still matter in a thick piece, begins at the least direct gap of 2.03 eV.", "Some polarisation reaches 1 per μm at 2.06 eV, and at 2.58 eV all of them do, a spread of 0.52 eV. The first polarisation lies at 50° from a and the last at 33° from c, 89° apart. In between, the strongest absorption falls back to 1.7 per μm, at 2.32 eV.", "Up to 9 eV, the mean ε₂, smoothed by 0.1 eV, has peaks of 8.4 at 4.9 eV and 9.4 at 6.8 eV.", "Light of 589 nm lies above the direct gap, so the index there is the real part of a complex one, which we haven't tested and which can change fast with the wavelength. The mean index rises by 0.2119 from 656 to 486 nm, for an Abbe number of 8.4, which doesn't count, since the crystal absorbs at or near those wavelengths.", "Sunlight (AM1.5G) offers 16.2 mA/cm² above the band gap of 1.93 eV, of which a film 500 nm thick on a mirror, with no reflection at its front, absorbs 10.1 by direct transitions. With only the radiative loss of a perfect absorber with that gap, a film's efficiency would be 15.0%."]}, "run_times": {"this_property": ["HSE06 single point with band energies (12 atoms, 48 k-points, bands at 6 k-points): 40 s on 32 vCPUs (Intel Xeon).", "r²SCAN+rVV10 single point with independent-particle optics (12 atoms, 60 k-points, 161 bands, k·p interpolation between the k-points): 41 s on 16 vCPUs (Intel Xeon).", "r²SCAN+rVV10 single point with independent-particle optics (12 atoms, 60 k-points, 1 k-point for the optics, 29 empty bands): 18 s on 16 vCPUs (AMD EPYC).", "Together these used 37 vCPU-minutes."]}}